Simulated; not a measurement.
{"formula": "La3Al4Ge4", "space_group": "C2/m", "property": "Bader charges", "method": {"name": "r²SCAN, with Bader's analysis of the density", "program": "our DFT code", "known_error": "In our tests on over 100 crystals, our DFT code's and VASP's mean charges of an element differed by 0.01 e in the median, and by about 0.3 e at most, in perchlorates, where our DFT code's match a calculation with all the electrons."}, "notes": ["Sites are numbered by element in the order of the structure's list, and are given only where an element's atoms differ by 0.05 e or more.", "A Bader charge is not an oxidation state: in a salt it's usually smaller, and in an alloy it also counts how the atoms share the space.", "Our own script averages the atoms' charges, and gives any maximum of the density on a bond between two like atoms of a non-metal or metalloid to those atoms.", "Electrons between the atoms, as in an electride, count as an atom's unless the density has a maximum there."], "values": {"mean_charges_e": {"La": 1.36, "Al": 0.79, "Ge": -1.8}, "charges_of_unlike_sites_e": {"La1": 1.39, "La2": 1.34, "Al1": 0.87, "Al2": 0.7, "Ge1": -1.86, "Ge2": -1.75}, "mean_basin_volumes_Å3": {"La": 23.6, "Al": 14.9, "Ge": 29.6}}, "structure": {"cell": {"a": 26.909, "b": 4.246, "c": 4.365, "beta": 94.25}, "sites": [["La", "2a", 0, 0, 0], ["La", "4i", 0.3587, 0, 0.934], ["Al", "4i", 0.0938, 0, 0.5335], ["Al", "4i", 0.2482, 0, 0.1926], ["Ge", "4i", 0.1868, 0, 0.614], ["Ge", "4i", 0.4531, 0, 0.4727]], "relaxed_in": "r²SCAN", "starting_structure": "a calculated one from the Alexandria database"}, "ground_state": {"method": "r²SCAN", "program": "our DFT code", "energy_above_hull_meV_per_atom": 99, "magnetic_order": "none"}, "run_times": {"this_property": ["Our DFT code, r²SCAN single point with Bader charges (11 atoms, 400 k-points): 17 s on 16 vCPUs (AMD EPYC)."]}}